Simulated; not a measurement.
{"material": "amorphous Sr₀.₈Zr₀.₂O₀.₈₇N₀.₂₂ on Si₃Ge", "family": "amorphous insulators on silicon, germanium and other cubic channels", "design": {"channel": "Si3Ge", "host": "Sr", "guest": "Zr", "share": 0.2, "nitrogen": 0.2}, "what": "one periodic stack of amorphous Sr₀.₈Zr₀.₂O₀.₈₇N₀.₂₂ and Si₃Ge(001), with two interfaces", "formula": "Sr44Zr11Ge24N14O61Si64", "method": "A stack is periodic, with two abrupt interfaces on Si₃Ge(001), and has no native oxide, interlayer, hydrogen or fixed charge. The insulator has just enough extra anions to take the electrons of the faces' cut bonds. The channel is an unstrained, ordered cell of eight atoms, and not a random alloy. The insulator was melted and quenched between the faces by the learned potential PET-MAD, with every mass set to 25 u, under restraints that keep the channel whole, its back bonds free of anions, the anions apart and the film unpolarised. Then r²SCAN relaxed it for up to about eight steps at one k-point, with the channel's inner planes held, and lined up the two sides by the potentials at their atoms. The insulator's edges are medians over 5 cells of the glass alone, which PET-MAD quenched and r²SCAN relaxed. They are from PBE0 with 1/ε∞ of exact exchange, in one snapshot of PET-MAD's zero-point and 300 K vibrations. The channel's edges are HSE06's at r²SCAN's lattice, with the valence edge raised as spin–orbit coupling raises r²SCAN's. The code is our DFT code, but for the channel's lattice and spin–orbit shift and the glass's ε∞, which are VASP's.", "check_against_measurements": {"summary": "This method failed its check, against internal photoemission from one group on 12 channels and photoemission from seven groups on silicon. Between channels, a change in the insulator's conduction edge over the channel's valence edge was 0.68 eV off (root mean square), where 0.5 was allowed and predicting no change gives 0.70. A change of insulator was 0.69 eV off for electrons, against 0.64, and 0.87 for holes, against 0.92. Without silica, both were about twice as far off as predicting no change. Against internal photoemission, the conduction edges of insulators other than silica lay 0.5 eV too low on silicon, on average, and 0.5 eV too high on germanium. Barriers for holes were 0.7 eV too high on average, and Al₂O₃'s and HfO₂'s on silicon 0.9 to 2.3 eV too high. Nine of the alloy channels weren't compared, SiGe among them. The channel's gap, which the barrier for electrons subtracts, is unchecked, as are the density, the permittivity and the bonds.", "properties": {}}, "caveats": ["The potential feels no long-range field, and it sets where the ions near the interface end up, and so the interface's dipole. Melting eight pairs again in r²SCAN moved their mean barriers by up to 0.7 eV, and the standard errors leave that out.", "A stack has a gap if r²SCAN gives it over 0.3 eV at its one k-point. The others are averaged in, and the mean is unsound if they are the majority.", "By our own rule, a cell is partly crystallised if its cations' strongest Bragg peak is over half a perfect crystal's. Glassy ones have 0.15 to 0.4 of it, and some lie between.", "The hybrid's gaps of these glasses can miss those of real films by about 2 eV either way. Silica's is 9.9 eV against a measured 8.9 (Afanas'ev and Stesmans, 2000)."], "this_stack": {"electron_barrier_ev": 1.028, "hole_barrier_ev": 0.965, "r2scan_gap_at_one_k_point_ev": 0.52}, "mean_of_all_stacks": {"electron_barrier_ev": null, "hole_barrier_ev": null, "percent_with_a_gap": 40.0}, "partly_crystallised": false, "strongest_bragg_peak_of_the_cations": 0.389, "mean_atom_of_the_channel_faces": {"bonds_to_insulator_anions": 1.938, "bonds_to_insulator_cations": 0.0, "bonds_along_the_face": 0.0, "share_with_under_four_bonds": 0.125}, "largest_force_left_ev_angstrom": 0.091, "quench_ps": 13.8, "structure_from_learned_potential": {"lattice_angstrom": [[10.99, 0.0, 0.0], [0.0, 10.99, 0.0], [0.0, 0.0, 36.26]], "sites_fractional": [["Si", 0.9458, 0.9639, 0.3851], ["Si", 0.2605, 0.2478, 0.3773], ["Si", 0.9754, 0.473, 0.3836], ["Si", 0.2736, 0.7652, 0.3844], ["Si", 0.4917, 0.972, 0.3799], ["Si", 0.7713, 0.2624, 0.3779], ["Si", 0.5316, 0.5592, 0.3856], ["Si", 0.7392, 0.7495, 0.3676], ["Ge", 0.121, 0.3707, 0.3441], ["Si", 0.382, 0.1181, 0.3434], ["Ge", 0.117, 0.8716, 0.3494], ["Si", 0.3794, 0.6317, 0.3437], ["Ge", 0.6205, 0.3853, 0.3469], ["Si", 0.8764, 0.1178, 0.342], ["Ge", 0.6148, 0.8782, 0.3341], ["Si", 0.8794, 0.616, 0.3409], ["Si", 0.9989, 0.2443, 0.3037], ["Ge", 0.2441, 0.9969, 0.3058], ["Si", 0.0024, 0.7487, 0.305], ["Ge", 0.2532, 0.5015, 0.3052], ["Si", 0.5017, 0.2535, 0.3058], ["Ge", 0.7516, 0.0055, 0.3009], ["Si", 0.4923, 0.7447, 0.3008], ["Ge", 0.748, 0.4965, 0.3032], ["Si", 0.1236, 0.1264, 0.2652], ["Si", 0.3764, 0.3736, 0.2652], ["Si", 0.1236, 0.6264, 0.2652], ["Si", 0.3764, 0.8736, 0.2652], ["Si", 0.6236, 0.1264, 0.2652], ["Si", 0.8764, 0.3736, 0.2652], ["Si", 0.6236, 0.6264, 0.2652], ["Si", 0.8764, 0.8736, 0.2652], ["Si", 0.9986, 0.0014, 0.2282], ["Si", 0.2514, 0.2486, 0.2282], ["Si", 0.9986, 0.5014, 0.2282], ["Si", 0.2514, 0.7486, 0.2282], ["Si", 0.4986, 0.0014, 0.2282], ["Si", 0.7514, 0.2486, 0.2282], ["Si", 0.4986, 0.5014, 0.2282], ["Si", 0.7514, 0.7486, 0.2282], ["Ge", 0.1236, 0.3736, 0.1903], ["Si", 0.3764, 0.1264, 0.1903], ["Ge", 0.1236, 0.8736, 0.1903], ["Si", 0.3764, 0.6264, 0.1903], ["Ge", 0.6236, 0.3736, 0.1903], ["Si", 0.8764, 0.1264, 0.1903], ["Ge", 0.6236, 0.8736, 0.1903], ["Si", 0.8764, 0.6264, 0.1903], ["Si", 0.9986, 0.2486, 0.1515], ["Ge", 0.2514, 0.0014, 0.1515], ["Si", 0.9986, 0.7486, 0.1515], ["Ge", 0.2514, 0.5014, 0.1515], ["Si", 0.4986, 0.2486, 0.1515], ["Ge", 0.7514, 0.0014, 0.1515], ["Si", 0.4986, 0.7486, 0.1515], ["Ge", 0.7514, 0.5014, 0.1515], ["Si", 0.1236, 0.1264, 0.1137], ["Si", 0.3764, 0.3736, 0.1137], ["Si", 0.1236, 0.6264, 0.1137], ["Si", 0.3764, 0.8736, 0.1137], ["Si", 0.6236, 0.1264, 0.1137], ["Si", 0.8764, 0.3736, 0.1137], ["Si", 0.6236, 0.6264, 0.1137], ["Si", 0.8764, 0.8736, 0.1137], ["Si", 0.0016, 0.9994, 0.0735], ["Si", 0.2528, 0.2501, 0.076], ["Si", 0.0019, 0.5037, 0.0743], ["Si", 0.258, 0.747, 0.0734], ["Si", 0.4919, 0.0056, 0.0769], ["Si", 0.7495, 0.2533, 0.076], ["Si", 0.5005, 0.5024, 0.0772], ["Si", 0.7489, 0.7552, 0.0753], ["Ge", 0.152, 0.3927, 0.0369], ["Si", 0.386, 0.1397, 0.0369], ["Ge", 0.1369, 0.8798, 0.0331], ["Si", 0.3908, 0.6213, 0.0355], ["Ge", 0.6289, 0.3875, 0.0383], ["Si", 0.8613, 0.1199, 0.0372], ["Ge", 0.6096, 0.8801, 0.0386], ["Si", 0.8821, 0.6395, 0.0372], ["Si", 0.0579, 0.2719, 0.9923], ["Ge", 0.2526, 0.0396, 0.9917], ["Si", 0.0022, 0.7584, 0.9959], ["Ge", 0.3034, 0.4803, 0.9889], ["Si", 0.5098, 0.2645, 0.9981], ["Ge", 0.6979, 0.0378, 0.9994], ["Si", 0.5283, 0.7348, 0.997], ["Ge", 0.7407, 0.5349, 0.9969], ["O", 0.4082, 0.6366, 0.5804], ["Zr", 0.0049, 0.7183, 0.6013], ["Sr", 0.6129, 0.2878, 0.7091], ["Sr", 0.3585, 0.8104, 0.7904], ["Sr", 0.4376, 0.4494, 0.6221], ["O", 0.4813, 0.7875, 0.4859], ["Sr", 0.6847, 0.2151, 0.5413], ["O", 0.5126, 0.6533, 0.8033], ["N", 0.647, 0.6583, 0.9778], ["O", 0.2696, 0.4218, 0.7899], ["O", 0.8109, 0.7571, 0.8204], ["N", 0.5893, 0.9618, 0.7733], ["Sr", 0.3153, 0.4016, 0.7186], ["Sr", 0.2098, 0.1193, 0.6434], ["O", 0.5073, 0.2652, 0.4965], ["N", 0.0015, 0.3271, 0.6294], ["Zr", 0.7968, 0.3479, 0.7826], ["O", 0.1749, 0.7739, 0.5707], ["Sr", 0.5666, 0.6166, 0.5231], ["O", 0.1447, 0.1824, 0.8738], ["Sr", 0.0088, 0.0666, 0.9198], ["O", 0.874, 0.6587, 0.9074], ["O", 0.0509, 0.5516, 0.5744], ["O", 0.9938, 0.0679, 0.6694], ["Sr", 0.7518, 0.0076, 0.7243], ["O", 0.9247, 0.201, 0.001], ["Sr", 0.0539, 0.8837, 0.6959], ["O", 0.8364, 0.85, 0.388], ["O", 0.9182, 0.8728, 0.5919], ["O", 0.8542, 0.6408, 0.6264], ["Sr", 0.717, 0.8229, 0.6122], ["N", 0.9013, 0.3059, 0.5522], ["Sr", 0.6389, 0.2794, 0.8689], ["Sr", 0.4097, 0.0552, 0.7173], ["N", 0.9425, 0.0253, 0.4274], ["O", 0.2798, 0.2651, 0.4202], ["O", 0.458, 0.2473, 0.7523], ["O", 0.7531, 0.4871, 0.7476], ["Sr", 0.9526, 0.4941, 0.5091], ["O", 0.4695, 0.5079, 0.4229], ["O", 0.7316, 0.9644, 0.9564], ["Sr", 0.1454, 0.5016, 0.6509], ["O", 0.6124, 0.3286, 0.6011], ["O", 0.5287, 0.0786, 0.8577], ["O", 0.1444, 0.1557, 0.5764], ["O", 0.9515, 0.8559, 0.9662], ["Sr", 0.0851, 0.5236, 0.776], ["Sr", 0.5275, 0.1312, 0.6248], ["O", 0.9004, 0.9115, 0.8886], ["N", 0.8276, 0.2161, 0.9066], ["O", 0.0171, 0.3444, 0.9547], ["O", 0.0217, 0.5175, 0.4232], ["O", 0.8446, 0.7974, 0.7153], ["O", 0.2914, 0.0018, 0.9448], ["O", 0.2727, 0.6015, 0.5063], ["O", 0.8694, 0.3694, 0.39], ["O", 0.6556, 0.8209, 0.8947], ["Sr", 0.6933, 0.7258, 0.7677], ["O", 0.3463, 0.5595, 0.6711], ["O", 0.6711, 0.0332, 0.5833], ["O", 0.6684, 0.7664, 0.5539], ["O", 0.3899, 0.8638, 0.3941], ["Sr", 0.2463, 0.77, 0.9429], ["O", 0.0732, 0.4665, 0.7114], ["O", 0.3451, 0.9776, 0.5988], ["O", 0.7807, 0.4294, 0.8343], ["Zr", 0.2464, 0.5981, 0.5587], ["Sr", 0.2869, 0.5956, 0.8525], ["Sr", 0.8782, 0.601, 0.6956], ["Zr", 0.7622, 0.0337, 0.4424], ["O", 0.7257, 0.8515, 0.4602], ["O", 0.1371, 0.3442, 0.5063], ["Sr", 0.3145, 0.7856, 0.6389], ["Zr", 0.2004, 0.9851, 0.5567], ["Sr", 0.8068, 0.4328, 0.604], ["O", 0.2525, 0.8, 0.8788], ["N", 0.7805, 0.4556, 0.9522], ["N", 0.328, 0.0441, 0.7981], ["N", 0.4169, 0.3537, 0.9713], ["O", 0.0531, 0.9688, 0.523], ["N", 0.3126, 0.0246, 0.5162], ["N", 0.6371, 0.675, 0.398], ["O", 0.0674, 0.6513, 0.9705], ["O", 0.3658, 0.2576, 0.6666], ["O", 0.2577, 0.4212, 0.5823], ["Sr", 0.4053, 0.1176, 0.4595], ["O", 0.7361, 0.527, 0.4849], ["Sr", 0.0116, 0.7448, 0.8529], ["Sr", 0.9762, 0.2647, 0.699], ["O", 0.4948, 0.4607, 0.8721], ["Sr", 0.3194, 0.269, 0.5343], ["Sr", 0.2417, 0.489, 0.4485], ["O", 0.6467, 0.253, 0.8029], ["Sr", 0.1655, 0.7993, 0.4851], ["N", 0.0922, 0.5061, 0.8929], ["Sr", 0.4865, 0.4355, 0.8015], ["Sr", 0.6258, 0.3787, 0.4531], ["Sr", 0.1888, 0.2243, 0.8051], ["Sr", 0.6862, 0.6219, 0.8559], ["O", 0.4514, 0.7936, 0.9631], ["Zr", 0.8049, 0.8211, 0.9258], ["O", 0.7838, 0.0906, 0.492], ["O", 0.095, 0.7233, 0.6482], ["Sr", 0.8526, 0.6674, 0.4442], ["O", 0.2625, 0.9417, 0.6835], ["Zr", 0.9798, 0.5348, 0.9342], ["Sr", 0.5356, 0.5154, 0.9353], ["N", 0.5643, 0.9924, 0.421], ["Zr", 0.5063, 0.1035, 0.7979], ["Zr", 0.5629, 0.8103, 0.4406], ["Sr", 0.7265, 0.944, 0.8429], ["Sr", 0.4993, 0.914, 0.5469], ["Sr", 0.8501, 0.8695, 0.5232], ["O", 0.9736, 0.7092, 0.4948], ["Zr", 0.0653, 0.3331, 0.5772], ["Sr", 0.0089, 0.1606, 0.4949], ["O", 0.7216, 0.2056, 0.4166], ["N", 0.6194, 0.1751, 0.9749], ["Sr", 0.2998, 0.0119, 0.8672], ["O", 0.6049, 0.0862, 0.6833], ["O", 0.2302, 0.7105, 0.4229], ["O", 0.1692, 0.696, 0.805], ["O", 0.9789, 0.3235, 0.7932], ["Zr", 0.7954, 0.2715, 0.9557], ["Sr", 0.2314, 0.3211, 0.9207], ["Sr", 0.5295, 0.9735, 0.9287], ["Sr", 0.9029, 0.0952, 0.6085], ["O", 0.8001, 0.2273, 0.736], ["O", 0.1446, 0.1629, 0.975], ["Sr", 0.9639, 0.3374, 0.8622]]}, "structure_after_r2scan": {"lattice_angstrom": [[10.99, 0.0, 0.0], [0.0, 10.99, 0.0], [0.0, 0.0, 36.26]], "sites_fractional": [["Si", 0.9426, 0.9609, 0.3869], ["Si", 0.259, 0.2491, 0.3772], ["Si", 0.9731, 0.4716, 0.3834], ["Si", 0.2711, 0.7651, 0.3831], ["Si", 0.4881, 0.9718, 0.381], ["Si", 0.7717, 0.2599, 0.3793], ["Si", 0.5303, 0.5554, 0.3852], ["Si", 0.7367, 0.7486, 0.3683], ["Ge", 0.119, 0.3717, 0.3438], ["Si", 0.3823, 0.1188, 0.3434], ["Ge", 0.113, 0.8701, 0.3497], ["Si", 0.38, 0.6313, 0.3435], ["Ge", 0.6211, 0.3819, 0.3478], ["Si", 0.8762, 0.1162, 0.3432], ["Ge", 0.6132, 0.8789, 0.3349], ["Si", 0.8774, 0.6159, 0.3413], ["Si", 0.9974, 0.2423, 0.3038], ["Ge", 0.2424, 0.9961, 0.3059], ["Si", 0.0007, 0.7471, 0.3049], ["Ge", 0.2538, 0.502, 0.3048], ["Si", 0.502, 0.2539, 0.3054], ["Ge", 0.7514, 0.0054, 0.3013], ["Si", 0.4926, 0.7454, 0.3007], ["Ge", 0.7474, 0.4958, 0.3034], ["Si", 0.1236, 0.1264, 0.2652], ["Si", 0.3764, 0.3736, 0.2652], ["Si", 0.1236, 0.6264, 0.2652], ["Si", 0.3764, 0.8736, 0.2652], ["Si", 0.6236, 0.1264, 0.2652], ["Si", 0.8764, 0.3736, 0.2652], ["Si", 0.6236, 0.6264, 0.2652], ["Si", 0.8764, 0.8736, 0.2652], ["Si", 0.9986, 0.0014, 0.2282], ["Si", 0.2514, 0.2486, 0.2282], ["Si", 0.9986, 0.5014, 0.2282], ["Si", 0.2514, 0.7486, 0.2282], ["Si", 0.4986, 0.0014, 0.2282], ["Si", 0.7514, 0.2486, 0.2282], ["Si", 0.4986, 0.5014, 0.2282], ["Si", 0.7514, 0.7486, 0.2282], ["Ge", 0.1236, 0.3736, 0.1903], ["Si", 0.3764, 0.1264, 0.1903], ["Ge", 0.1236, 0.8736, 0.1903], ["Si", 0.3764, 0.6264, 0.1903], ["Ge", 0.6236, 0.3736, 0.1903], ["Si", 0.8764, 0.1264, 0.1903], ["Ge", 0.6236, 0.8736, 0.1903], ["Si", 0.8764, 0.6264, 0.1903], ["Si", 0.9986, 0.2486, 0.1515], ["Ge", 0.2514, 0.0014, 0.1515], ["Si", 0.9986, 0.7486, 0.1515], ["Ge", 0.2514, 0.5014, 0.1515], ["Si", 0.4986, 0.2486, 0.1515], ["Ge", 0.7514, 0.0014, 0.1515], ["Si", 0.4986, 0.7486, 0.1515], ["Ge", 0.7514, 0.5014, 0.1515], ["Si", 0.1236, 0.1264, 0.1137], ["Si", 0.3764, 0.3736, 0.1137], ["Si", 0.1236, 0.6264, 0.1137], ["Si", 0.3764, 0.8736, 0.1137], ["Si", 0.6236, 0.1264, 0.1137], ["Si", 0.8764, 0.3736, 0.1137], ["Si", 0.6236, 0.6264, 0.1137], ["Si", 0.8764, 0.8736, 0.1137], ["Si", 0.0017, 0.9965, 0.0739], ["Si", 0.2524, 0.2485, 0.0766], ["Si", 0.0016, 0.5027, 0.0749], ["Si", 0.2581, 0.7446, 0.0735], ["Si", 0.4925, 0.0031, 0.0775], ["Si", 0.7501, 0.251, 0.0764], ["Si", 0.5015, 0.5001, 0.0778], ["Si", 0.7488, 0.7537, 0.0754], ["Ge", 0.1454, 0.3859, 0.0382], ["Si", 0.383, 0.1338, 0.038], ["Ge", 0.1328, 0.8729, 0.0333], ["Si", 0.3879, 0.6135, 0.0363], ["Ge", 0.6266, 0.382, 0.0387], ["Si", 0.8565, 0.1107, 0.0386], ["Ge", 0.605, 0.8733, 0.0394], ["Si", 0.8791, 0.6337, 0.0376], ["Si", 0.053, 0.2607, 0.9948], ["Ge", 0.2478, 0.0294, 0.9939], ["Si", 0.9985, 0.7506, 0.9963], ["Ge", 0.2962, 0.472, 0.9903], ["Si", 0.5043, 0.257, 0.9997], ["Ge", 0.6922, 0.0292, 0.0003], ["Si", 0.5247, 0.7259, 0.9984], ["Ge", 0.7379, 0.5298, 0.9977], ["O", 0.3878, 0.6048, 0.5741], ["Zr", 0.9781, 0.6927, 0.605], ["Sr", 0.5744, 0.2482, 0.7056], ["Sr", 0.3416, 0.7858, 0.8064], ["Sr", 0.4191, 0.4282, 0.6211], ["O", 0.4706, 0.7685, 0.4855], ["Sr", 0.6615, 0.1906, 0.543], ["O", 0.5044, 0.6234, 0.8057], ["N", 0.6464, 0.6553, 0.9786], ["O", 0.2469, 0.3995, 0.7984], ["O", 0.7931, 0.7353, 0.8225], ["N", 0.5793, 0.9441, 0.7782], ["Sr", 0.2998, 0.3849, 0.7193], ["Sr", 0.1911, 0.0984, 0.6475], ["O", 0.4842, 0.2523, 0.498], ["N", 0.975, 0.3076, 0.6321], ["Zr", 0.7787, 0.3282, 0.7833], ["O", 0.1543, 0.7456, 0.5785], ["Sr", 0.5522, 0.5935, 0.522], ["O", 0.1305, 0.1656, 0.8767], ["Sr", 0.989, 0.0491, 0.9223], ["O", 0.8654, 0.6454, 0.9095], ["O", 0.0211, 0.5299, 0.5763], ["O", 0.975, 0.0488, 0.6734], ["Sr", 0.7312, 0.9872, 0.727], ["O", 0.9203, 0.1911, 0.0028], ["Sr", 0.0315, 0.8636, 0.6992], ["O", 0.8305, 0.8493, 0.3895], ["O", 0.8956, 0.8497, 0.5961], ["O", 0.8241, 0.6181, 0.6288], ["Sr", 0.6928, 0.8014, 0.614], ["N", 0.8738, 0.2765, 0.5555], ["Sr", 0.6282, 0.2613, 0.8719], ["Sr", 0.3888, 0.009, 0.7246], ["N", 0.938, 0.0147, 0.4304], ["O", 0.2785, 0.2642, 0.4203], ["O", 0.4332, 0.2187, 0.7538], ["O", 0.7722, 0.48, 0.7515], ["Sr", 0.9369, 0.4747, 0.5107], ["O", 0.4659, 0.5081, 0.423], ["O", 0.723, 0.9534, 0.9574], ["Sr", 0.1297, 0.4706, 0.6509], ["O", 0.5913, 0.2974, 0.605], ["O", 0.5156, 0.0624, 0.8608], ["O", 0.1169, 0.1254, 0.5819], ["O", 0.9406, 0.846, 0.9671], ["Sr", 0.0612, 0.4951, 0.7777], ["Sr", 0.4998, 0.0992, 0.626], ["O", 0.8845, 0.8946, 0.8897], ["N", 0.8199, 0.205, 0.91], ["O", 0.012, 0.3365, 0.9583], ["O", 0.0199, 0.5187, 0.4228], ["O", 0.8266, 0.7801, 0.7177], ["O", 0.2841, 0.9871, 0.9475], ["O", 0.2189, 0.5841, 0.5055], ["O", 0.8675, 0.3685, 0.3923], ["O", 0.6408, 0.8008, 0.897], ["Sr", 0.6811, 0.6998, 0.7689], ["O", 0.3313, 0.5437, 0.6696], ["O", 0.642, 0.0053, 0.5836], ["O", 0.6488, 0.7403, 0.5554], ["O", 0.3847, 0.864, 0.394], ["Sr", 0.2442, 0.7562, 0.9417], ["O", 0.0801, 0.4281, 0.714], ["O", 0.322, 0.9516, 0.6018], ["O", 0.7674, 0.4092, 0.8358], ["Zr", 0.2167, 0.5752, 0.5589], ["Sr", 0.26, 0.5567, 0.8546], ["Sr", 0.8719, 0.5875, 0.6953], ["Zr", 0.753, 0.0197, 0.4428], ["O", 0.713, 0.8362, 0.4603], ["O", 0.107, 0.3137, 0.5184], ["Sr", 0.2834, 0.7607, 0.6414], ["Zr", 0.1802, 0.9627, 0.56], ["Sr", 0.7849, 0.4075, 0.6058], ["O", 0.2717, 0.7812, 0.8768], ["N", 0.7761, 0.4467, 0.9535], ["N", 0.3149, 0.0214, 0.8027], ["N", 0.4093, 0.3447, 0.9732], ["O", 0.0329, 0.9406, 0.5266], ["N", 0.2925, 0.0133, 0.5202], ["N", 0.6338, 0.6714, 0.3978], ["O", 0.0639, 0.6448, 0.9704], ["O", 0.3524, 0.2451, 0.6669], ["O", 0.2306, 0.4027, 0.5855], ["Sr", 0.3854, 0.1, 0.4615], ["O", 0.7215, 0.4994, 0.485], ["Sr", 0.986, 0.7235, 0.8534], ["Sr", 0.9507, 0.2473, 0.7009], ["O", 0.4803, 0.4372, 0.8756], ["Sr", 0.301, 0.2482, 0.5377], ["Sr", 0.2412, 0.4995, 0.4434], ["O", 0.6245, 0.2378, 0.8054], ["Sr", 0.1277, 0.7855, 0.483], ["N", 0.0788, 0.4864, 0.8945], ["Sr", 0.4652, 0.409, 0.8052], ["Sr", 0.6055, 0.3571, 0.4525], ["Sr", 0.1702, 0.1979, 0.8063], ["Sr", 0.6647, 0.5993, 0.8565], ["O", 0.4442, 0.7812, 0.9647], ["Zr", 0.7904, 0.8033, 0.9278], ["O", 0.7655, 0.0701, 0.4932], ["O", 0.06, 0.6902, 0.6541], ["Sr", 0.8303, 0.6424, 0.4447], ["O", 0.2395, 0.919, 0.6858], ["Zr", 0.9711, 0.5221, 0.9362], ["Sr", 0.5252, 0.507, 0.9375], ["N", 0.5558, 0.9876, 0.4232], ["Zr", 0.4918, 0.0852, 0.8009], ["Zr", 0.5506, 0.8002, 0.4401], ["Sr", 0.7092, 0.9214, 0.8442], ["Sr", 0.4761, 0.8845, 0.5478], ["Sr", 0.8241, 0.8488, 0.5253], ["O", 0.9429, 0.6908, 0.4961], ["Zr", 0.0398, 0.3057, 0.5778], ["Sr", 0.9882, 0.1346, 0.4984], ["O", 0.7214, 0.1973, 0.4172], ["N", 0.6133, 0.1665, 0.9771], ["Sr", 0.2903, 0.0027, 0.8711], ["O", 0.5729, 0.0438, 0.6855], ["O", 0.2278, 0.711, 0.422], ["O", 0.1451, 0.6668, 0.8087], ["O", 0.9568, 0.2894, 0.794], ["Zr", 0.7897, 0.263, 0.9586], ["Sr", 0.2201, 0.3065, 0.9226], ["Sr", 0.5207, 0.9592, 0.9298], ["Sr", 0.8855, 0.0746, 0.6113], ["O", 0.7666, 0.2133, 0.7358], ["O", 0.1404, 0.1526, 0.9777], ["Sr", 0.95, 0.318, 0.8635]]}, "definitions": "The barrier for holes is the channel's valence edge less the insulator's, and that for electrons is the insulator's conduction edge less the channel's. By our own rule, the glass's valence edge passes over one filled level for every 20 anions, which in oxides usually puts it 0.2 to 0.7 eV under the highest, and with nitrogen can put it further. Its conduction edge passes over up to as many empty levels that are spread over fewer than ten atoms.", "notes_on_the_results": {"why_null": "Most of this design's stacks have no gap, so charge can cross their interfaces and pin the line-up. The mean barriers are left null, as are those of each stack with no gap."}, "run_times": ["r²SCAN and HSE06 on the channel's crystal in our DFT code (8 atoms): 120 s on 16 vCPUs (Intel Xeon).", "melt, quench and vibrations of the glass with PET-MAD, 6 runs (96 atoms): 698 to 1,568 s each on 4 vCPUs (AMD EPYC, Intel Xeon).", "r²SCAN relaxation of the glass in our DFT code, with no result: 223 s on 16 vCPUs (AMD EPYC).", "r²SCAN relaxation of the glass in our DFT code, 5 runs (96 atoms): 232 to 1,030 s each on 16 vCPUs (AMD EPYC, Intel Xeon).", "levels of the glass in our DFT code, once with HSE06 and twice with dielectric-dependent PBE0, 5 runs (96 atoms): 337 to 606 s each on 16 vCPUs (AMD EPYC, Intel Xeon).", "melt and quench of the insulator on the channel with PET-MAD, 10 runs (218 atoms): 404 to 1,554 s each on 16 vCPUs (AMD EPYC, Intel Xeon).", "r²SCAN relaxation of the stack in our DFT code, 10 runs (218 atoms): 232 to 1,118 s each on 16 vCPUs (AMD EPYC, Intel Xeon)."]}